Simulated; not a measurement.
{"formula": "BaEu2Ti2O7", "space_group": "I4/mmm", "property": "relaxed structure and formation energy", "method": {"name": "r²SCAN", "program": "dft", "known_error": "On oxides and halides in our tests, it missed measured formation enthalpies by 0.07 eV per atom and volumes by 1% on average. Its competing phases and elements may have used any of our builds. Put on one zero, their energies agreed within 0.13 meV per atom in nine of ten, but about one magnetic run in fifty ended in another state."}, "notes": ["A learned potential took the relaxation's first steps, and DFT finished it. No distortion of lower symmetry was looked for, except any that an order of spins or orbitals brings, so the crystal may be unstable against one.", "The hull is built from a list of measured and predicted phases of these elements, in the same method. Most of those were relaxed by a learned potential and then loosely by DFT, which in a few left the potential's cell as it was.", "In our tests the cohesive energies of 22 transition metals missed by 0.4 eV per atom on average, and a compound carries its elements' errors in proportion.", "A label such as O1 counts that element's sites, in the structure's order.", "r²SCAN can make the volume of a compound of divalent Eu 5% too small.", "Its gap is called direct or indirect in the zone of the magnetic cell, which is twice as large as the crystal's primitive cell and folds its bands. r²SCAN puts europium's filled 4f states too high, so the real gap may be much wider than r²SCAN's.", "r²SCAN can choose the wrong magnetic order, or give one to a crystal that really has none."], "structure": {"cell": {"a": 3.946, "c": 20.202}, "sites": [["Ba", "2a", 0, 0, 0], ["Eu", "4e", 0, 0, 0.1841], ["Ti", "4e", 0, 0, 0.3985], ["O", "2b", 0, 0, 0.5], ["O", "4e", 0, 0, 0.3015], ["O", "8g", 0, 0.5, 0.1026]], "relaxed_in": "r²SCAN", "before_relaxation": {"source": "a calculated one, made by putting other elements into a structure from the Materials Project or the Crystallography Open Database and relaxing it with the learned potential PET-OMat", "space_group": "I4/mmm", "cell": {"a": 3.986, "c": 20.317}, "sites": [["Ba", "2a", 0, 0, 0], ["Eu", "4e", 0, 0, 0.1839], ["Ti", "4e", 0, 0, 0.3978], ["O", "2b", 0, 0, 0.5], ["O", "4e", 0, 0, 0.3006], ["O", "8g", 0, 0.5, 0.1033]]}}, "values": {"formation_energy_eV_per_atom": -3.392, "energy_above_hull_meV_per_atom": 0, "cohesive_energy_eV_per_atom": 6.36, "band_gap_eV": 0.11, "gap_is_direct": false, "least_direct_gap_eV": 0.16, "density_g_per_cm3": 6.85, "volume_Å3_per_atom": 13.11, "magnetic_order": "antiferromagnetic", "kind_of_order_is_decided_in_this_method": true, "net_moment_μB_per_formula_unit": 0.0, "dimensions_of_bonding": 3, "is_polar": false, "nearest_neighbours_Å": {"Ti–O": 1.96, "Eu–O": 2.37, "Ba–O": 2.79}, "neighbours": {"Ba": "12 O (4 at 2.79 and 8 at 2.86 Å) [BaO₁₂ cuboctahedron]", "Eu": "9 O (1 at 2.37, 4 at 2.57 and 4 at 2.81 Å)", "Ti": "6 O (1 at 1.96, 4 at 1.97 and 1 at 2.05 Å) [TiO₆ octahedron]", "O1": "2 Ti at 2.05 Å (180° apart) and 4 Ba at 2.79 Å", "O2": "1 Ti at 1.96 Å and 5 Eu (1 at 2.37 and 4 at 2.81 Å)", "O3": "2 Ti at 1.97 Å (179° apart), 2 Eu at 2.57 Å and 2 Ba at 2.86 Å"}, "shortest_distances_of_other_pairs_Å": {"Eu–Ti": 3.25, "Ba–Ti": 3.46, "Ba–Eu": 3.72, "Eu–Eu": 3.86, "Ba–Ba": 3.95, "Ti–Ti": 3.95}, "lowest_mixture_of_other_formulas": [{"formula": "Eu3Ti2O7", "space_group": "Cmcm", "share_of_atoms": 0.5, "formation_energy_eV_per_atom": -3.407, "structure_is_by_analogy": true}, {"formula": "Ba2TiO4", "space_group": "P2_1/c", "share_of_atoms": 0.292, "formation_energy_eV_per_atom": -3.286, "structure_is_from": "the Materials Project"}, {"formula": "EuTiO3", "space_group": "I4/mcm", "share_of_atoms": 0.208, "formation_energy_eV_per_atom": -3.466, "structure_is_from": "the Materials Project"}], "energy_above_that_mixture_meV_per_atom": -8}, "notes_on_the_results": {"notes": ["Through its 12 O, Ba shares faces with 4 Ba, 2 Eu and 8 Ti, and corners with 4 Ba and 8 Eu. Through its 9 O, Eu shares faces with 1 Ba, 4 Eu and 4 Ti, edges with 4 Eu, and corners with 4 Ba, 4 Eu and 1 Ti. Through its 6 O, Ti shares faces with 4 Ba and 4 Eu, and corners with 1 Eu and 5 Ti (Ti–O–Ti 179 to 180°).", "The formation energy is relative to bcc Ba, distorted bcc Eu (antiferromagnetic in r²SCAN), ω-Ti (lower in r²SCAN than its usual form) and O₂ molecules.", "Another structure of this formula, one built by analogy with a form of BaEu₂Mn₂O₇, in space group Cmcm, is level with the crystal, and has nearly the same volume."]}, "run_times": {"relaxation_and_ground_state": ["r²SCAN single point, 14 runs (spin-polarised): from 14 s (12 atoms, 64 k-points) to 32 s (24 atoms, 64 k-points, light settings) on 4 vCPUs (Intel Xeon), summing to 5.6 min.", "r²SCAN single point, 7 runs (spin-polarised): from 8 s (12 atoms, 800 k-points) to 77 s (24 atoms, 400 k-points) on 16 vCPUs, summing to 3.1 min.", "r²SCAN relaxation (12 atoms, 256 k-points, spin-polarised, 6 steps): 31 s on 16 vCPUs (Intel Xeon).", "r²SCAN single point with band energies, 2 runs (24 atoms, 400 k-points, spin-polarised): 75 s (bands at 10 k-points) and 93 s (bands at 80 k-points) on 16 vCPUs (Intel Xeon).", "Together these used 2.1 vCPU-hours."]}}